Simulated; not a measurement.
{"formula": "Ba2NiCuZn6", "space_group": "Fm-3m", "property": "orbital make-up of the electronic states", "method": {"name": "r²SCAN, with Löwdin's projections of the states", "program": "our DFT code", "known_error": "In our tests on 61 crystals, our DFT code and VASP agreed within 0.05 eV on a centre and 1 point on a share nine times in ten, but another choice of orbitals often changes a share by 10 to 60% of itself, and typically moves a centre by 0.1 eV, or by 0.3 for an early metal's d and 0.7 for a metal's p."}, "notes": ["Our DFT code projects the states on free atoms' orbitals, made orthogonal by Löwdin's method, and our own script averages over energy, so counts and shares are approximate.", "A shell's centre is the mean energy of the middle 80% of its filled states, over all its element's atoms, and its marks are the means around their 10% and 90% points. Its count includes its share of the bonds, so a formally empty shell has one too.", "In our tests against measurement (in arXiv:1505.05245 and arXiv:2007.11150), r²SCAN put the d states of Zn and Cd 1.6 to 3.2 eV too high.", "Energies are from the Fermi level, and states are counted down to −12 eV, or −17 for Ba 5p and Zn 3d. A shell may have gaps between its marks, so its centre is a mean and needn't be a level. Weight in a distant band can pull a mark far out, and the centre too.", "Densities of states are of both spins, and are converged to about 5%, except beside narrow peaks and in dips. Those at the Fermi level are averaged over about 0.1 eV, so beside a steep edge they take in its tail.", "The rest of the states lies in shells that aren't named, such as most elements' outer s, or in no orbital, as between the atoms. Most metals' empty p shells aren't projected on, so their neighbours' counts and shares take in part of that weight.", "The empty d shell of Ba is projected on for the shares, and not for the counts.", "The d shell of Ba is wide enough to take in part of the neighbours' states, so its weight at the Fermi level can be too high.", "These states are calculated without spin–orbit coupling, which would split Ba 5p."], "values": {"filled_shells": {"Ba 5p": {"electrons_per_atom": 6.0, "centre_eV": -14.06, "lower_mark_eV": -14.2, "upper_mark_eV": -13.9}, "Ni 3d": {"electrons_per_atom": 9.1, "centre_eV": -2.17, "lower_mark_eV": -3.0, "upper_mark_eV": -1.5}, "Cu 3d": {"electrons_per_atom": 9.8, "centre_eV": -3.6, "lower_mark_eV": -4.2, "upper_mark_eV": -3.1}, "Zn 3d": {"electrons_per_atom": 10.0, "centre_eV": -7.41, "lower_mark_eV": -7.6, "upper_mark_eV": -7.2}}, "states_at_the_fermi_level_per_eV_per_atom": 0.57, "mean_states_per_eV_per_atom_in_ranges_from_the_fermi_level": {"−1.5 to 0 eV": 0.36, "−0.3 to 0 eV": 0.36, "0 to 0.3 eV": 0.71, "0 to 1.5 eV": 0.48}, "shares_at_the_fermi_level_percent": {"Ba 5d": 59, "Ni 3d": 9, "Cu 3d": 2, "Zn 3d": 1, "the rest": 29}, "states_at_the_fermi_level_per_eV_per_atom_of_its_element": {"Ba 5d": 1.68, "Ni 3d": 0.53, "Cu 3d": 0.088, "Zn 3d": 0.009}}, "structure": {"cell": {"a": 9.504}, "sites": [["Ba", "8c", 0.25, 0.25, 0.25], ["Ni", "4a", 0, 0, 0], ["Cu", "4b", 0.5, 0.5, 0.5], ["Zn", "24e", 0.2464, 0, 0]], "relaxed_in": "r²SCAN", "starting_structure": "a calculated one from the Alexandria database"}, "ground_state": {"method": "r²SCAN", "program": "our DFT code", "energy_above_hull_meV_per_atom": 76, "magnetic_order": "none"}, "notes_on_the_results": {"notes": ["Within 1.5 eV of the Fermi level the density of states, per eV and atom and averaged over about 0.1 eV, is highest (0.75) at +0.15 eV. It stays above half of that from −0.13 to +0.38 eV. Within 1.5 eV of the Fermi level it is lowest (0.25) at −0.35 eV."]}, "run_times": {"this_property": ["Our DFT code, r²SCAN single point with density of states, 2 runs (10 atoms, 7×7×7 k-mesh, 12×12×12 k-mesh for the density of states): 37 to 39 s each on 4 vCPUs (AMD EPYC).", "Of these, the runs added for the analysis of the shells (methods run: r²SCAN) used 2.6 vCPU-minutes.", "Of these, the runs added for the analysis of the Fermi level (methods run: r²SCAN) used 2.5 vCPU-minutes.", "A calculation may also rest on runs that weren't added for it."]}}